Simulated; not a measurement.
{"formula": "ScCuSn2", "space_group": "Cmcm", "property": "Bader charges", "method": {"name": "r²SCAN, with Bader's analysis of the density", "program": "our DFT code", "known_error": "In our tests on over 100 crystals, our DFT code's and VASP's mean charges of an element differed by 0.01 e in the median, and by about 0.3 e at most, in perchlorates, where our DFT code's match a calculation with all the electrons."}, "notes": ["Sites are numbered by element in the order of the structure's list, and are given only where an element's atoms differ by 0.05 e or more.", "A Bader charge is not an oxidation state: in a salt it's usually smaller, and in an alloy it also counts how the atoms share the space.", "Our own script averages the atoms' charges, and gives any maximum of the density on a bond between two like atoms of a non-metal or metalloid to those atoms.", "Electrons between the atoms, as in an electride, count as an atom's unless the density has a maximum there.", "The values leave out spin–orbit coupling.", "The remaining notes are on the crystal's structure and ground state.", "r²SCAN puts grey tin, the reference for Sn, about 0.1 eV per atom too far below white tin, the metal (against the real difference in Mehl et al., arXiv:2010.07168). So a metal's formation energy can be about 0.1 eV too high for each Sn atom, as our fit to measured intermetallics also finds, with a wide scatter. That changes its energy above the hull only where elemental Sn is a competing phase."], "caution": "The crystal's structure or ground state is in some doubt; see the notes after the results.", "values": {"mean_charges_e": {"Sc": 1.49, "Cu": -0.48, "Sn": -0.51}, "charges_of_unlike_sites_e": {"Sn1": -0.8, "Sn2": -0.21}, "mean_basin_volumes_Å3": {"Sc": 14.1, "Cu": 17.4, "Sn": 27.2}}, "structure": {"cell": {"a": 3.916, "b": 18.393, "c": 4.771}, "sites": [["Sc", "4c", 0, 0.0991, 0.25], ["Cu", "4c", 0, 0.3286, 0.25], ["Sn", "4c", 0, 0.4613, 0.25], ["Sn", "4c", 0, 0.7356, 0.25]], "relaxed_in": "r²SCAN", "starting_structure": "a guess, made by putting other elements into a known structure and scaling its cell"}, "ground_state": {"method": "r²SCAN", "program": "our DFT code", "energy_above_hull_meV_per_atom": 295, "magnetic_order": "none"}, "notes_on_the_results": {"notes": ["The remaining notes are on the crystal's structure and ground state.", "The crystal's relaxation moved far from the starting structure."]}, "run_times": {"this_property": ["Our DFT code, r²SCAN single point with Bader charges (8 atoms, 560 k-points): 36 s on 4 vCPUs (AMD EPYC)."]}}